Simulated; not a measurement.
{"formula": "Sr16Co2Fe6Mo8O45", "space_group": "P1", "property": "relaxed structure and formation energy", "method": {"name": "r²SCAN+U (U = 2.3 eV on Co, 2.5 eV on Fe and 2.7 eV on Mo)", "program": "dft", "known_error": "On oxides and halides with a U in our tests, it missed measured formation enthalpies by 0.03 eV per atom and volumes by 1% on average. Its competing phases and elements may have used any of our builds. Put on one zero, their energies agreed within 0.13 meV per atom in nine of ten, but about one magnetic run in fifty ended in another state."}, "notes": ["The hull is built from a list of measured and predicted phases of these elements, in the same method. Most of those were relaxed by a learned potential and then loosely by DFT, which in a few left the potential's cell as it was.", "The energies of the metals with a U, and of O₂, F₂ and Cl₂, each have a shift that is fitted to measured formation enthalpies.", "A label such as Sr1 counts that element's sites, in the structure's order.", "The gap in r²SCAN+U may be too narrow, but a U on Mo or W can also open a gap in a crystal that is really a metal.", "r²SCAN+U can choose the wrong magnetic order, or give one to a crystal that really has none.", "With a U, an order of the d orbitals can distort a crystal far more than it really does."], "caution": "Some of these results are doubtful; see the notes after them.", "values": {"formation_energy_eV_per_atom": -2.471, "energy_above_hull_meV_per_atom": 64, "band_gap_eV": 0.37, "density_g_per_cm3": 5.49, "volume_Å3_per_atom": 13.13, "magnetic_order": "ferrimagnetic", "kind_of_order_is_decided_in_this_method": false, "net_moment_μB_per_formula_unit": 18.0, "dimensions_of_bonding": 3, "is_polar": true, "nearest_neighbours_Å": {"Mo–O": 1.84, "Fe–O": 1.95, "Co–O": 2.01, "Sr–O": 2.47}, "neighbours": {"Sr1 and Sr3": "11 O at 2.51 to 3.18 Å [1 more O at 3.34 to 3.42 Å]", "Sr2, Sr7, Sr9 and Sr15": "12 O at 2.51 to 3.20 Å [distorted SrO₁₂ cuboctahedron]", "Sr4, Sr13 and Sr16": "10 O at 2.47 to 3.19 Å", "Sr5": "9 O at 2.47 to 3.09 Å [1 more O at 3.28 Å]", "Sr6": "12 O at 2.62 to 3.36 Å, 1 Fe at 3.35 Å and 4 Mo at 3.36 to 3.56 Å [distorted SrO₁₂ cuboctahedron; 2 more Fe at 3.45 to 3.54 Å]", "Sr8 and Sr14": "10 O (7 at 2.53 to 2.70 and 3 at 3.09 to 3.22 Å)", "Sr10": "12 O at 2.52 to 3.25 Å [distorted SrO₁₂ cuboctahedron]", "Sr11": "12 O at 2.54 to 3.33 Å and 1 Fe at 3.32 Å [distorted SrO₁₂ cuboctahedron]", "Sr12": "11 O at 2.52 to 3.20 Å [1 more O at 3.43 Å]", "Co1 and Co2": "6 O at 2.01 to 2.12 Å [CoO₆ octahedron, angles 86 to 94°]", "Fe1, Fe2 and Fe3": "5 O at 1.95 to 2.18 Å [FeO₅ square pyramid]", "Fe4 and Fe5": "6 O at 2.01 to 2.29 Å [FeO₆ octahedron, uneven bonds, angles 79 to 103°]", "Fe6": "6 O at 2.02 to 2.31 Å [FeO₆ octahedron, uneven bonds, angles 79 to 101°]", "Mo1, Mo2 and Mo8": "5 O at 1.84 to 2.06 Å", "Mo3 and Mo7": "6 O at 1.87 to 1.94 Å [MoO₆ octahedron]", "Mo4, Mo5 and Mo6": "6 O at 1.87 to 2.05 Å [MoO₆ octahedron, angles 86 to 93°]", "O1": "1 Mo at 1.94 Å, 1 Co at 2.01 Å (Mo–O–Co 162°) and 4 Sr (2 at 2.54 to 2.67 and 2 at 3.00 to 3.11 Å)", "O2, O5, O6, O10, O13, O22, O24, O28, O33 and O35": "1 Mo at 1.87 to 1.93 Å, 1 Co at 2.07 to 2.12 Å (Mo–O–Co 162 to 169°) and 4 Sr at 2.52 to 3.16 Å", "O3, O8, O15, O16, O19, O20, O25, O32, O37, O41 and O45": "1 Mo at 1.86 to 2.02 Å, 1 Fe at 1.98 to 2.20 Å (Mo–O–Fe 162 to 174°) and 4 Sr at 2.47 to 3.13 Å", "O4, O9, O11, O12, O23, O42 and O44": "1 Mo at 1.84 to 1.99 Å, 1 Fe at 2.05 to 2.29 Å and 4 Sr (2 at 2.47 to 2.68 and 2 at 3.00 to 3.42 Å)", "O7, O17 and O40": "1 Fe at 1.95 to 1.97 Å, 1 Mo at 2.04 to 2.05 Å (Fe–O–Mo 164 to 166°) and 4 Sr (3 at 2.51 to 2.76 and 1 at 3.11 to 3.12 Å)", "O14, O18, O27, O31, O36 and O38": "1 Fe at 1.99 to 2.22 Å, 1 Mo at 1.91 to 2.06 Å (Fe–O–Mo 157 to 164°) and 4 Sr (2 at 2.47 to 2.67 and 2 at 2.97 to 3.28 Å)", "O21": "1 Mo at 1.87 Å, 1 Fe at 2.09 Å (Mo–O–Fe 160°) and 2 Sr at 2.58 and 2.59 Å", "O26, O34 and O43": "1 Mo at 1.84 to 1.87 Å, 1 Fe at 2.09 to 2.31 Å and 3 Sr (2 at 2.51 to 2.66 and 1 at 3.01 to 3.28 Å)", "O29": "1 Mo at 1.93 Å, 1 Co at 2.10 Å (Mo–O–Co 160°) and 3 Sr (1 at 2.51, 1 at 2.62 and 1 at 3.01 Å)", "O30": "1 Fe at 1.96 Å, 1 Mo at 2.03 Å (Fe–O–Mo 163°) and 3 Sr (1 at 2.53, 1 at 2.69 and 1 at 2.77 Å)", "O39": "1 Mo at 1.99 Å, 1 Fe at 2.01 Å (Mo–O–Fe 165°) and 4 Sr at 2.65 to 3.22 Å"}, "shortest_distances_of_other_pairs_Å": {"Sr–Fe": 3.27, "Sr–Mo": 3.29, "Sr–Co": 3.33, "Sr–Sr": 3.78, "Fe–Mo": 3.88, "Co–Mo": 3.9}, "lowest_mixture_of_other_formulas": [{"formula": "Sr2FeMoO6", "space_group": "P2_1/c", "share_of_atoms": 0.779, "formation_energy_eV_per_atom": -2.558, "structure_is_from": "our own calculations"}, {"formula": "Sr3MoO6", "space_group": "P1", "share_of_atoms": 0.108, "formation_energy_eV_per_atom": -2.848, "structure_is_by_analogy": true}, {"formula": "Sr4Mo3O10", "space_group": "Pbca", "share_of_atoms": 0.074, "formation_energy_eV_per_atom": -2.695, "structure_is_by_analogy": true}, {"formula": "Co", "share_of_atoms": 0.026}, {"formula": "SrMoO4", "space_group": "I4_1/a", "share_of_atoms": 0.013, "formation_energy_eV_per_atom": -2.678, "structure_is_from": "the Materials Project"}], "energy_above_that_mixture_meV_per_atom": 64}, "structure": {"cell": {"a": 5.63, "b": 5.647, "c": 31.8, "alpha": 89.88, "beta": 89.91, "gamma": 89.9}, "sites": [["Sr", "1a", 0, 0, 0], ["Sr", "1a", 0.001, 0.9994, 0.7526], ["Sr", "1a", 0.0212, 0.9966, 0.25], ["Sr", "1a", 0.0277, 0.9903, 0.3795], ["Sr", "1a", 0.0309, 0.9801, 0.6331], ["Sr", "1a", 0.041, 0.0091, 0.4987], ["Sr", "1a", 0.4727, 0.4966, 0.8767], ["Sr", "1a", 0.4811, 0.4849, 0.129], ["Sr", "1a", 0.5026, 0.4875, 0.7515], ["Sr", "1a", 0.5052, 0.4923, 0.9992], ["Sr", "1a", 0.5137, 0.478, 0.248], ["Sr", "1a", 0.5268, 0.5003, 0.4998], ["Sr", "1a", 0.5362, 0.4881, 0.381], ["Sr", "1a", 0.5443, 0.4957, 0.6327], ["Sr", "1a", 0.9766, 0.9909, 0.8767], ["Sr", "1a", 0.9955, 0.9795, 0.13], ["Co", "1a", 0.4903, 0.9936, 0.8153], ["Co", "1a", 0.9883, 0.491, 0.9387], ["Fe", "1a", 0.0011, 0.4824, 0.189], ["Fe", "1a", 0.0206, 0.4888, 0.6943], ["Fe", "1a", 0.0336, 0.499, 0.4392], ["Fe", "1a", 0.4967, 0.9907, 0.0662], ["Fe", "1a", 0.5208, 0.9899, 0.3168], ["Fe", "1a", 0.5319, 0.9995, 0.5684], ["Mo", "1a", 0.025, 0.4987, 0.3136], ["Mo", "1a", 0.0294, 0.4997, 0.5647], ["Mo", "1a", 0.487, 0.9922, 0.9399], ["Mo", "1a", 0.5075, 0.9787, 0.1889], ["Mo", "1a", 0.5149, 0.988, 0.691], ["Mo", "1a", 0.5368, 0.996, 0.4397], ["Mo", "1a", 0.9886, 0.4953, 0.8161], ["Mo", "1a", 0.9934, 0.4964, 0.0619], ["O", "1a", 0.002, 0.4399, 0.8763], ["O", "1a", 0.0038, 0.5483, 0.0038], ["O", "1a", 0.0213, 0.5471, 0.2557], ["O", "1a", 0.2009, 0.2529, 0.0749], ["O", "1a", 0.2137, 0.7501, 0.8225], ["O", "1a", 0.2301, 0.7747, 0.9334], ["O", "1a", 0.2351, 0.2181, 0.697], ["O", "1a", 0.2381, 0.7517, 0.1823], ["O", "1a", 0.2448, 0.7325, 0.0744], ["O", "1a", 0.2492, 0.2767, 0.8084], ["O", "1a", 0.2563, 0.6971, 0.334], ["O", "1a", 0.2631, 0.7076, 0.5809], ["O", "1a", 0.2658, 0.249, 0.9482], ["O", "1a", 0.2705, 0.2363, 0.3056], ["O", "1a", 0.2726, 0.7562, 0.4413], ["O", "1a", 0.2763, 0.2509, 0.1934], ["O", "1a", 0.2841, 0.7111, 0.6857], ["O", "1a", 0.2879, 0.2487, 0.5538], ["O", "1a", 0.299, 0.2607, 0.4466], ["O", "1a", 0.4776, 0.9396, 0.0002], ["O", "1a", 0.4855, 0.0414, 0.6332], ["O", "1a", 0.4892, 0.0465, 0.8812], ["O", "1a", 0.4947, 0.0333, 0.3818], ["O", "1a", 0.5065, 0.9476, 0.7508], ["O", "1a", 0.5175, 0.9378, 0.2484], ["O", "1a", 0.5269, 0.0358, 0.1311], ["O", "1a", 0.5746, 0.9664, 0.4991], ["O", "1a", 0.7109, 0.7363, 0.9352], ["O", "1a", 0.733, 0.7177, 0.8261], ["O", "1a", 0.7356, 0.7043, 0.1815], ["O", "1a", 0.7369, 0.247, 0.0542], ["O", "1a", 0.7421, 0.2588, 0.6957], ["O", "1a", 0.7451, 0.2134, 0.9471], ["O", "1a", 0.7668, 0.7042, 0.0814], ["O", "1a", 0.77, 0.2388, 0.8107], ["O", "1a", 0.777, 0.7348, 0.4288], ["O", "1a", 0.78, 0.7632, 0.6839], ["O", "1a", 0.7815, 0.7426, 0.5769], ["O", "1a", 0.7816, 0.748, 0.3232], ["O", "1a", 0.7829, 0.2131, 0.1953], ["O", "1a", 0.8035, 0.2353, 0.4381], ["O", "1a", 0.8039, 0.2664, 0.326], ["O", "1a", 0.8304, 0.2648, 0.5837], ["O", "1a", 0.9644, 0.5585, 0.7585], ["O", "1a", 0.9858, 0.5313, 0.5069]], "relaxed_in": "r²SCAN+U (U = 2.3 eV on Co, 2.5 eV on Fe and 2.7 eV on Mo)", "before_relaxation": {"source": "a calculated one from the Materials Project", "space_group": "P2", "cell": {"a": 5.7, "b": 32.154, "c": 5.712, "beta": 90.32}, "sites": [["Sr", "1a", 0, 0, 0], ["Sr", "1a", 0, 0.1197, 0], ["Sr", "1a", 0, 0.2455, 0], ["Sr", "1a", 0, 0.369, 0], ["Sr", "1a", 0, 0.4969, 0], ["Sr", "1a", 0, 0.6193, 0], ["Sr", "1a", 0, 0.7456, 0], ["Sr", "1a", 0, 0.87, 0], ["Sr", "1d", 0.5, 0.118, 0.5], ["Sr", "1d", 0.5, 0.249, 0.5], ["Sr", "1d", 0.5, 0.3682, 0.5], ["Sr", "1d", 0.5, 0.4999, 0.5], ["Sr", "1d", 0.5, 0.6197, 0.5], ["Sr", "1d", 0.5, 0.7458, 0.5], ["Sr", "1d", 0.5, 0.8708, 0.5], ["Sr", "1d", 0.5, 0.9978, 0.5], ["Co", "1b", 0, 0.6839, 0.5], ["Co", "1c", 0.5, 0.8079, 0], ["Fe", "1b", 0, 0.185, 0.5], ["Fe", "1b", 0, 0.4356, 0.5], ["Fe", "1b", 0, 0.9359, 0.5], ["Fe", "1c", 0.5, 0.0584, 0], ["Fe", "1c", 0.5, 0.3076, 0], ["Fe", "1c", 0.5, 0.5583, 0], ["Mo", "1b", 0, 0.0579, 0.5], ["Mo", "1b", 0, 0.3077, 0.5], ["Mo", "1b", 0, 0.5583, 0.5], ["Mo", "1b", 0, 0.8095, 0.5], ["Mo", "1c", 0.5, 0.1822, 0], ["Mo", "1c", 0.5, 0.4328, 0], ["Mo", "1c", 0.5, 0.6847, 0], ["Mo", "1c", 0.5, 0.9314, 0], ["O", "1b", 0, 0.1192, 0.5], ["O", "1b", 0, 0.249, 0.5], ["O", "1b", 0, 0.3684, 0.5], ["O", "1b", 0, 0.5002, 0.5], ["O", "1b", 0, 0.6197, 0.5], ["O", "1b", 0, 0.7495, 0.5], ["O", "1b", 0, 0.8709, 0.5], ["O", "1b", 0, 0.9999, 0.5], ["O", "1c", 0.5, 0.1235, 0], ["O", "1c", 0.5, 0.374, 0], ["O", "1c", 0.5, 0.6259, 0], ["O", "1c", 0.5, 0.7465, 0], ["O", "1c", 0.5, 0.8724, 0], ["O", "2e", 0.2013, 0.811, 0.7767], ["O", "2e", 0.2181, 0.4362, 0.2144], ["O", "2e", 0.2192, 0.1855, 0.2103], ["O", "2e", 0.2201, 0.5575, 0.7857], ["O", "2e", 0.2215, 0.0576, 0.7866], ["O", "2e", 0.2205, 0.3073, 0.7865], ["O", "2e", 0.2226, 0.6858, 0.2026], ["O", "2e", 0.2413, 0.9421, 0.1983], ["O", "2e", 0.2758, 0.811, 0.299], ["O", "2e", 0.2854, 0.5577, 0.2806], ["O", "2e", 0.2846, 0.9386, 0.7192], ["O", "2e", 0.2865, 0.3068, 0.2816], ["O", "2e", 0.2907, 0.0561, 0.2804], ["O", "2e", 0.2972, 0.6859, 0.7223], ["O", "2e", 0.2996, 0.1955, 0.7439], ["O", "2e", 0.301, 0.4449, 0.7427]]}}, "notes_on_the_results": {"notes": ["One compound that might be among its lowest competing phases, Sr₂₀CoFe₉Mo₁₀O₆₀ (from the Materials Project, space group P-1, with 200 atoms in its primitive cell), went uncalculated, so the energy above the hull may be too low.", "DFT reaches this structure both by itself and after a learned potential has taken the relaxation's first steps. No distortion of lower symmetry was looked for, except any that an order of spins or orbitals brings, so the crystal may be unstable against one.", "The crystal's relaxation began in space group P2 with 77 atoms in the primitive cell, and didn't keep that symmetry.", "Through its 9 to 12 O, each Sr shares faces with 5 to 6 Sr, 0 to 4 Co, 0 to 4 Fe and 2 to 4 Mo, edges with 0 to 1 Sr, 0 to 3 Fe and 0 to 2 Mo, and corners with 8 to 12 Sr and 0 to 1 Mo. Through its 6 O, each Co shares faces with 8 Sr, and corners with 6 Mo. Through their 5 O, Fe1 to Fe3 each share faces with 4 Sr, edges with 4 Sr, and corners with 5 Mo. Through their 6 O, Fe4 and Fe5 each share faces with 7 Sr, an edge with 1 Sr, and corners with 6 Mo. Through its 6 O, Fe6 shares faces with 6 Sr, edges with 2 Sr, and corners with 6 Mo. Through its 5 to 6 O, each Mo shares faces with 3 to 8 Sr, edges with 0 to 5 Sr, and corners with 0 to 1 Sr, 0 to 5 Co and 1 to 6 Fe.", "The formation energy is relative to fcc Sr (ferromagnetic in r²SCAN, unlike the real metal; the moments lower that metal by about 8 meV per Sr atom), Co's fitted energy, Fe's fitted energy, Mo's fitted energy and O₂'s fitted energy.", "No other structure of this formula was found to lie lower.", "The lowest calculated mixture of competing phases rests on the fitted energy of Co, with which that metal's compounds are usually off by 0.1 eV for each of its atoms, and seldom by over 0.3. Alloys and other metal-rich compounds of Co are left out in r²SCAN+U, and one of them might lower the mixture.", "The magnetic order is undecided, since the lowest states are too close to rank with confidence.", "In rougher runs, whose k-points may differ, another magnetic order lies only 3.2 meV per magnetic atom above the one that is given, and has a gap in r²SCAN+U that is about 0.3 eV wider.", "Occupations of the d shells' natural orbitals, out of 1 for each spin, with U = 2.3 eV on Co and 2.5 eV on Fe and 2.7 eV on Mo: Co1, majority 1.00, 0.99 × 4 and minority 0.98 × 2, 0.12 × 2, 0.05; Co2, majority 1.00, 0.99 × 4 and minority 0.98 × 2, 0.13, 0.12, 0.06; Fe5, majority 1.00 × 2, 0.99 × 2, 0.98 and minority 0.94, 0.14, 0.07, 0.06, 0.05; Fe6, majority 1.00 × 2, 0.99 × 2, 0.98 and minority 0.95, 0.14, 0.06 × 2, 0.05. Other sites are left out.", "The electrons with a U may settle in several states, and this is the lowest that a search found in this cell. The orbitals with a U have less symmetry than the starting structure, and the atoms were free to follow.", "Whether the band gap is direct is left open, since the calculated cell is nearly 8 copies of a smaller one, whose bands it folds together."]}, "run_times": {"relaxation_and_ground_state": ["The learned potential PET-OMat, first guess at the structure, which DFT may not use (77 atoms): 24 s on 4 vCPUs (AMD EPYC).", "r²SCAN+U single point, with its SCF unconverged, 3 runs (77 atoms, spin-polarised): from 24 min to 30 min (both of those: 15 k-points) on 16 vCPUs (Intel Xeon), summing to 80 min.", "r²SCAN+U single point, 3 runs (77 atoms, spin-polarised): from 29 min to 42 min (both of those: 15 k-points) on 32 vCPUs, summing to 1.7 h.", "r²SCAN+U search for the lowest filling of the orbitals, 5 runs (77 atoms, 9 k-points, spin-polarised, light settings): 10 min to 2.0 h each on 16 vCPUs (Intel Xeon), summing to 5.4 h.", "r²SCAN+U single point, 144 runs: from 63 s (77 atoms, 16 k-points, spin-polarised) to 26 min (154 atoms, 15 k-points, spin-polarised, light settings) on 16 vCPUs, summing to 14 h.", "r²SCAN+U relaxation, 6 runs (spin-polarised): from 66 s (77 atoms, 16 k-points, 2 steps) to 61 min (77 atoms, 48 k-points, 22 steps) on 16 vCPUs, summing to 2.3 h.", "r²SCAN+U single point with band energies, 2 runs (77 atoms, 50 k-points, spin-polarised): 7.0 min (bands at 32 k-points) and 13 min (bands at 87 k-points) on 16 vCPUs (Intel Xeon).", "Together these used 423 vCPU-hours."]}}